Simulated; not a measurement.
{"property": "core-level binding energies and their shifts (XPS)", "surface": "bare NiSi(010), in the setting Pnma, whose b is the shortest axis", "species": "N2 (nitrogen), adsorbed whole. 1 of its N is bonded to 1 Ni of the surface.", "structure_from": "r²SCAN+rVV10 in our DFT code relaxed it, after a search with a learned potential. It's the lowest structure found in which the adsorbate stays whole, and its reactions, which may lead lower, weren't searched for. In that functional it lies at -0.55 eV from the clean slab and the free adsorbate.", "series": ["Core levels after adsorption of light diatomic gases on bare NiSi(010), in the setting Pnma, whose b is the shortest axis, changing the molecule", "Core levels after adsorption of N2 on bare silicides and aluminides, changing the compound"], "slab": "The slab was cut from the bulk crystal, with 5 atomic layers. The lowest 2 are held at the bulk's places. Here its cell has 40 Ni, 40 Si and 2 N in all, on 1.13 nm², which makes 0.89 of the added species per nm². This five-layer slab takes a (1×2) distortion of up to 0.5 Å, which is calculated and not a measured one, and an adsorbate can change it. The clean face is metastable, as a rearranged form of a slab of 80 atoms lies about 0.1 eV lower in r²SCAN+rVV10.", "definition": "A binding energy is the energy that takes one electron out of that atom's core shell, with the other electrons relaxed and the nuclei held, as in the main line of an X-ray photoelectron spectrum (XPS). It counts from the Fermi level. For a shift from a gas, the clean face's work function is added. A shift is this line less the other, so that a positive one is a higher binding energy. Its initial-state part is the change in the depth of the shell's Kohn–Sham level without a hole, and its final-state part is the rest, which is negative where the hole is better screened. Satellites, multiplets and vibrations are left out.", "method": "Plane-wave PAW DFT in VASP 6.6.1, in r²SCAN, RPBE and PBEsol, all on that one structure, with a cutoff of 450 eV, real-space projectors, Gaussian smearing of 0.15 eV, a shifted 3×3 mesh, and the Coulomb kernel cut off across the vacuum. The PAW files are Ni, Si_GW and N_GW. Each energy is the difference of two self-consistent total energies, with and without the hole (ΔSCF). The hole is spherical and has no spin, and the rest of the core is frozen. The runs have no spin. The electron goes to the Fermi level. Our own classical correction, for a charge and its mirror image with the calculated dipole, takes out the repulsion of the hole's periodic images. Charges are Bader's, from critic2, and count the hole's own. They're only a rough guide to a shift, since a hole makes its atom's basin swell, and the border between two atoms of one element moves easily. So a species' gain of Bader electrons overstates what the hole draws from the slab, most of all where its atom is bonded to the surface. A bond here is a distance within about 0.4 Å of the sum of two covalent radii.", "scale": "The calculation gives only differences, so each functional is made to match one measured line of each element, which no shift depends on: N 1s at 405.52 eV in NH3 gas (as given by Jana and Herbert, 2023); Ni 2p3/2 at 852.8 eV from the Fermi level in NiAl (as given by Hsu et al., 1988); Si 2p3/2 at 107.1 eV in SiH4 gas (our estimate from the 107.3 eV that Ozaki et al., 2016 give for Si 2p, which we take for the doublet's centre).", "known_errors": "Our lab check was on faces of metals, clean and with atoms or small molecules. r²SCAN missed 19 measured shifts of the substrate's own top atoms by 0.07 eV on average, or 20% of their mean size (RPBE by 0.06 eV and PBEsol by 0.06 eV), and by 0.1 at most, and had the right sign in 15 of the 15 of 0.2 eV or more. It missed 34 binding energies by 0.20 eV on average, or 0.05% (RPBE by 0.26 eV and PBEsol by 0.27 eV), and by 0.7 at most. In a change of those from one species or surface to another it missed by 0.29 eV, or 23% of the changes' mean size. That met our own marks. It had no case like this one, with such a species on this sort of substrate, so these values' errors may be larger. The scale of Ni is set in a metallic crystal, and carries over to other materials less well. On such scales r²SCAN's binding energies of gases were off from measurements by -0.1 to +0.1 eV for Sn, -1.2 to -0.3 eV for Ti, -1.1 to -0.3 eV for Cr, +0.3 to +0.4 eV for Fe and +0.2 to +0.9 eV for Co (at most 0.3%), and no other element was tested. A distance between such a line and another element's has that error too, and shifts between like compounds should be surer. On the molecules by which we chose the PAW files, r²SCAN's shifts differed on average from those of all-electron PySCF, whose whole core relaxes, by 0.04 eV for N (1%; 8 molecules; 0.02 eV in the final-state part alone), 0.08 eV for Ni (8%; 3 molecules; 0.23 eV in the final-state part alone) and 0.18 eV for Si (7%; 6 molecules; 0.11 eV in the final-state part alone). In tests on Al, Cu or Ru, a line moved by 0.02 eV on average and 0.07 at most with the holes twice as far apart, at the same coverage (6 holes, in PBEsol); by 0.01 eV on average and 0.02 at most with a finer k-mesh (6 holes, in PBEsol); by 0.04 eV on average and 0.14 at most with a cutoff of 600 eV and exact projectors (6 holes, in r²SCAN). At the top of a tall species the holes' distance moved one by 0.11 eV. No thicker slab of a metal was tested. No shift of a surface species from a free molecule was checked against measurements, and such a one also has the error of the face's vacuum level. The lines are for this coverage, and include the field of the species in the other cells. In three PBEsol tests outside metals, a quarter of the coverage moved a line by 0.14 to 0.37 eV, or 14 to 27% of the species' change to the vacuum level. A line also depends on its structure: bonds 0.02 Å shorter moved one molecule's Hf 4f by 0.22 eV.", "substrate": {"about": "Its own lines are of a hole in a supercell of 96 atoms of the bulk crystal, at the slab's calculated lattice. The scales' crystals have lattices of their own, so even a pure metal's line can differ a little from the one that sets its scale.", "binding_energy_eV": {"Ni 2p3/2": {"r²SCAN": 853.74, "RPBE": 853.68, "PBEsol": 853.66}, "Si 2p3/2": {"r²SCAN": 99.57, "RPBE": 99.68, "PBEsol": 99.77}}, "clean_face's_work_function_eV": {"r²SCAN": 4.72, "RPBE": 4.54, "PBEsol": 4.73}, "work_function_with_the_species_in_r²SCAN_eV": 4.7}, "lines": [{"line": "N 1s", "atom": "N1", "which_is": "N in N2, bonded to N, and to Ni of the surface", "atoms_like_it_with_itself": 1, "bond_lengths_ang": {"N": [1.1], "surface Ni": [1.87]}, "height_over_the_clean_face's_outermost_heavy_atom_ang": 2.0, "binding_energy_eV": {"r²SCAN": 400.7, "RPBE": 400.45, "PBEsol": 400.64}, "shifts": [{"from": "free N2's N bonded to N", "eV": {"r²SCAN": -4.46, "RPBE": -4.69, "PBEsol": -4.51}, "initial-state_part_in_r²SCAN_eV": 0.94, "final-state_part_in_r²SCAN_eV": -5.4}], "in_r²SCAN": {"bader_charge_without_and_with_the_hole_e": [-0.34, -0.81], "species'_gain_of_bader_electrons_with_the_hole": 0.94, "correction_for_the_hole's_images_already_included_eV": 0.0}}, {"line": "N 1s", "atom": "N2", "which_is": "N in N2, bonded to N", "atoms_like_it_with_itself": 1, "bond_lengths_ang": {"N": [1.1]}, "height_over_the_clean_face's_outermost_heavy_atom_ang": 3.1, "binding_energy_eV": {"r²SCAN": 399.58, "RPBE": 399.4, "PBEsol": 399.53}, "shifts": [{"from": "free N2's N bonded to N", "eV": {"r²SCAN": -5.58, "RPBE": -5.74, "PBEsol": -5.63}, "initial-state_part_in_r²SCAN_eV": 0.28, "final-state_part_in_r²SCAN_eV": -5.86}], "in_r²SCAN": {"bader_charge_without_and_with_the_hole_e": [0.18, -0.63], "species'_gain_of_bader_electrons_with_the_hole": 0.99, "correction_for_the_hole's_images_already_included_eV": 0.0}}, {"line": "Ni 2p3/2", "atom": "Ni3", "which_is": "surface Ni bonded to 4 Si, and to N of the species", "atoms_like_it_with_itself": 1, "bond_lengths_ang": {"Si": [2.27, 2.28, 2.36, 2.38], "species N": [1.87]}, "height_over_the_clean_face's_outermost_heavy_atom_ang": 0.3, "binding_energy_eV": {"r²SCAN": 853.21, "RPBE": 853.19, "PBEsol": 853.2}, "shifts": [{"from": "the substrate's own line", "eV": {"r²SCAN": -0.53, "RPBE": -0.49, "PBEsol": -0.46}, "initial-state_part_in_r²SCAN_eV": -0.47, "final-state_part_in_r²SCAN_eV": -0.06}], "in_r²SCAN": {"bader_charge_without_and_with_the_hole_e": [-0.23, 0.1], "correction_for_the_hole's_images_already_included_eV": 0.0}}], "agreement_of_the_functionals": {"shifts_whose_sign_they_agree_on": 3, "shifts_whose_sign_they_disagree_on": 0, "their_mean_span": "0.15 eV, or 4% of the shifts' mean size"}, "clean_face's_top_atoms'_binding_energies_in_r²SCAN_eV": ["Ni bonded to 4 Si, 0.0 Å deep: 852.90", "Ni bonded to 5 Si, 0.1 Å deep: 852.82", "Ni bonded to 6 Si, 1.4 Å deep: 853.49", "Ni bonded to 6 Si, 2.0 Å deep: 853.55"], "structure": {"about": "In Å, with z along the outward normal. The atoms with lines are numbered, and the rest of the species and the slab's nearest atoms follow.", "cell_ang": [[10.179, 0.0, 0.0], [0.0, 11.095, 0.0], [0.0, 0.0, 20.0]], "atoms": ["N1 0.00 0.00 0.00", "N2 -0.24 0.22 1.05", "Ni3 0.39 -0.41 -1.78", "Si 1.31 -1.28 -3.67", "Si 2.08 1.07 -2.12", "Si -1.02 0.50 -3.44", "Si -0.37 -2.64 -2.09", "Ni -2.13 -1.09 -2.15", "Ni 2.98 -1.05 -2.16", "Ni 0.50 2.21 -3.43", "Ni 0.43 0.13 -5.29"]}, "run_times": ["the ground state of a slab in VASP, in PBEsol and then RPBE and then r²SCAN (82 atoms): 1,773 s on 16 vCPUs (AMD EPYC).", "a core hole of a slab in VASP, in PBEsol and then RPBE and then r²SCAN, 3 runs (82 atoms): 1,601 to 2,209 s each on 16 vCPUs (AMD EPYC, Intel Xeon)."]}